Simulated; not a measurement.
{"formula": "Ca2NiRh4B4", "space_group": "Fmmm", "property": "electric field gradients and quadrupole couplings", "method": {"name": "r²SCAN", "program": "our DFT code", "known_error": "In our tests on 74 crystals, 83 quadrupole couplings of various elements lay typically 10% from the measured ones, and within 25% four times in five, though small ones can be far off."}, "notes": ["The gradients are for atoms at rest. Vzz is the tensor's principal value of largest size. A coupling is the size of eQVzz/h, for the isotope's tabulated quadrupole moment Q (Stone, IAEA, INDC(NDS)-0833, 2021). A site's number counts its element's sites in the structure's order.", "The gradient at Ni is less sure than the known error says. In our repeats of gradients over 0.3 × 10²¹ V/m² that passed our other checks, our DFT code's and VASP's sizes differed by over a quarter at 17 of 48 sites of Ni and 12 of 44 of Ir, against 4% of all others."], "caution": "Some of these results are doubtful; see the notes after them.", "values": {"sites": {"Ca": {"Vzz_1e21_V_per_m2": -3.8, "asymmetry": 0.69, "isotope": "43Ca", "quadrupole_coupling_size_MHz": 3.75, "highest_NQR_line_MHz": 0.764}, "Ni": {"Vzz_1e21_V_per_m2": -2.04, "asymmetry": 0.37, "isotope": "61Ni", "quadrupole_coupling_size_MHz": 8.0, "highest_NQR_line_MHz": 4.09}, "Rh1": {"Vzz_1e21_V_per_m2": 6.14, "asymmetry": 0.16}, "Rh2": {"Vzz_1e21_V_per_m2": 8.96, "asymmetry": 0.24}, "B": {"Vzz_1e21_V_per_m2": 0.77, "asymmetry": 0.64, "Vzz_axis": "at 80° to its shortest bond (to Ni)", "isotope": "11B", "quadrupole_coupling_size_MHz": 0.752, "highest_NQR_line_MHz": 0.401}}}, "structure": {"cell": {"a": 5.484, "b": 9.314, "c": 11.225}, "sites": [["Ca", "8i", 0, 0, 0.3596], ["Ni", "4a", 0, 0, 0], ["Rh", "8e", 0.25, 0.25, 0], ["Rh", "8f", 0.25, 0.25, 0.25], ["B", "16m", 0, 0.1554, 0.1294]], "relaxed_in": "r²SCAN", "starting_structure": "a calculated one, made by putting other elements into a structure from the Materials Project or the Crystallography Open Database and relaxing it with the learned potential PET-OMat"}, "ground_state": {"method": "r²SCAN", "program": "our DFT code", "energy_above_hull_meV_per_atom": 5, "magnetic_order": "none"}, "notes_on_the_results": {"notes": ["By Löwdin's projections, B's p orbital along the axis of Vzz holds 0.80 electrons, and the two across it 0.88 each on average. These counts move charge from anions to cations, so they compare only between sites with like neighbours, and to about 0.03 electron. In our tests an imbalance of under 0.2 electron followed the gradient poorly.", "At Ca, Ni, Rh1 and Rh2, a coarser mesh of k-points may change the gradient by up to a quarter, or by 0.04 × 10²¹ V/m² where it is small."]}, "run_times": {"this_property": ["Our DFT code, r²SCAN single point with electric field gradients, 2 runs (11 atoms): 6 s (9×9×9 k-mesh) and 15 s (1,372 k-points) on 16 vCPUs (AMD EPYC).", "Our DFT code, r²SCAN single point (11 atoms, 9×9×9 k-mesh): 14 s on 16 vCPUs (AMD EPYC).", "Together these used 9.3 vCPU-minutes."]}}